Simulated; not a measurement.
{"formula": "Sr4SbS2", "space_group": "Cmcm", "property": "refractive index and optical absorption", "method": {"name": "r²SCAN+rVV10 by independent particles, moved to HSE06's gap, without excitons, local fields, phonons or spin–orbit coupling", "program": "dft", "known_error": "We have no test on magnets, and in our tests on 54 other crystals with direct gaps over 1.2 eV, it missed the refractive index measured below the gap by 3% on average."}, "notes": ["In a magnet one shift for all transitions is crude, and those within an ion's own shell, which colour many such crystals, are missing. If p, d or f levels of Sb form a band edge, spin–orbit coupling mixes them, which can brighten a weak or forbidden transition, though not one that parity forbids, and can shrink the spread between polarisations.", "The onsets share the error of HSE06's gap. We have no test on such magnets, and in our tests on 44 magnetic insulators of 3d metals HSE06 missed the measured gap by 0.7 eV on average.", "The remaining notes are on the crystal's structure and ground state.", "r²SCAN+rVV10 can choose the wrong magnetic order, or give one to a crystal that really has none."], "caution": "Some of these results are doubtful; see the notes after them.", "structure": {"cell": {"a": 4.446, "b": 14.096, "c": 14.455}, "sites": [["Sr", "4a", 0, 0, 0], ["Sr", "4c", 0, 0.4402, 0.25], ["Sr", "8f", 0, 0.2679, 0.621], ["Sb", "4c", 0, 0.1124, 0.25], ["S", "8f", 0, 0.3671, 0.0558]], "relaxed_in": "r²SCAN+rVV10", "starting_structure": "a calculated one from the Alexandria database"}, "values": {"refractive_index_at_long_wavelengths": 2.74, "electronic_permittivity": 7.5, "refractive_index_at_589_nm": 2.52, "refractive_index_at_589_nm_by_polarisation": {"along a": 2.71, "along b": 2.41, "along c": 2.45}, "birefringence_at_long_wavelengths": 0.198, "birefringence_at_589_nm": 0.299, "abbe_number": null, "onset_of_direct_absorption_at_1_per_μm_eV": 0.88, "onset_above_band_gap_eV": 0.24, "onset_of_direct_absorption_at_10_per_μm_eV": 1.34, "direct_absorption_at_589_nm_per_μm": 9.2, "efficiency_of_an_ideal_solar_cell_0.5_μm_thick_by_direct_absorption_percent": 19.0}, "ground_state": {"method": "r²SCAN+rVV10", "program": "dft", "energy_above_hull_meV_per_atom": 68, "magnetic_order": "antiferromagnetic"}, "notes_on_the_results": {"notes": ["Every transition is moved up by 0.24 eV, which makes the least direct gap 0.70 eV, as in HSE06. The band gap in HSE06 is 0.65 eV, and without phonons nothing is absorbed between the two.", "The transition across r²SCAN+rVV10's least direct gap is weak: its Kane energy 2|p|²/m is 0.18 eV, as a mean over polarisations (0.00 along a, 0.55 along b and 0.00 along c). The first transition at that point whose mean Kane energy is 1 eV or more lies 1.67 eV higher.", "Some polarisation reaches 1 per μm at 0.73 eV, and at 0.96 eV all of them do, a spread of 0.23 eV. By axis, it is first reached at 0.96 eV along a, 0.73 eV along b and 0.91 eV along c.", "Up to 8 eV, the mean ε₂, smoothed by 0.1 eV, has peaks of 4.5 at 1.5 eV, 6.2 at 3.4 eV and 7.1 at 4.3 eV.", "Light of 589 nm lies above the direct gap, so the index there is the real part of a complex one, which we haven't tested and which can change fast with the wavelength. The mean index rises by 0.4157 from 656 to 486 nm, for an Abbe number of 3.6, which doesn't count, since the crystal absorbs at or near those wavelengths.", "Sunlight (AM1.5G) offers 61.1 mA/cm² above the band gap of 0.65 eV, of which a film 500 nm thick on a mirror, with no reflection at its front, absorbs 55.4 by direct transitions. With only the radiative loss of a perfect absorber with that gap, a film's efficiency would be 19.0%.", "The remaining notes are on the crystal's structure and ground state.", "In r²SCAN+rVV10, a gap as narrow as this crystal's is often half the real one, or less."]}, "run_times": {"this_property": ["HSE06 single point with band energies (28 atoms, 10 k-points, bands at 7 k-points, spin-polarised): 48 s on 32 vCPUs (AMD EPYC).", "r²SCAN+rVV10 single point with independent-particle optics (28 atoms, 96 k-points, 370 bands, k·p interpolation between the k-points, spin-polarised): 4.7 min on 16 vCPUs (AMD EPYC).", "r²SCAN+rVV10 single point with independent-particle optics (28 atoms, 96 k-points, 1 k-point for the optics, 117 empty bands, spin-polarised): 2.1 min on 16 vCPUs (AMD EPYC).", "Together these used 2.2 vCPU-hours."]}}